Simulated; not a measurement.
{"formula": "Na2CaI2Br2", "space_group": "C2/m", "property": "band gap", "method": {"name": "HSE06, without phonons or spin–orbit coupling, but for the values that name the coupling", "program": "dft"}, "notes": ["The change that spin–orbit coupling makes to the gap is from HSE06 made self-consistent with it.", "Coordinates of k are in the reciprocal axes of the conventional cell."], "structure": {"cell": {"a": 15.323, "b": 4.287, "c": 7.672, "beta": 114.38}, "sites": [["Na", "4i", 0.2747, 0, 0.2789], ["Ca", "2a", 0, 0, 0], ["I", "4i", 0.1129, 0, 0.4318], ["Br", "4i", 0.3681, 0, 0.0098]], "relaxed_in": "r²SCAN+rVV10", "starting_structure": "a calculated one from the Alexandria database"}, "values": {"band_gap_eV": 4.21, "gap_type": "indirect", "valence_top_at": "zone-boundary point k = (1, 0, −0.5)", "conduction_bottom_at": "Γ", "least_direct_gap_eV": 4.33, "least_direct_gap_at": "Γ", "band_gap_with_spin_orbit_eV": 3.98, "gap_type_with_spin_orbit": "direct, or nearly so", "least_direct_gap_with_spin_orbit_eV": 3.98}, "ground_state": {"method": "r²SCAN+rVV10", "program": "dft", "energy_above_hull_meV_per_atom": 57, "band_gap_eV": 3.79, "band_gap_with_spin_orbit_eV": 3.59, "magnetic_order": "none"}, "notes_on_the_results": {"on_the_method": {"known_error": "In our tests on ten ionic halides to which it gave 4 to 6 eV, HSE06 was 1.1 to 2.6 eV narrower than the measured band gap."}}, "run_times": {"this_property": ["HSE06 single point with band energies, 2 runs (7 atoms): 8 s (16 k-points, bands at 1 k-point) and 18 s (36 k-points, bands at 5 k-points) on 16 vCPUs (Intel Xeon).", "HSE06+SOC single point with band energies (7 atoms, 16 k-points, bands at 1 k-point): 52 s on 16 vCPUs (Intel Xeon).", "Together these used 21 vCPU-minutes."]}}